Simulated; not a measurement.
{"formula": "Mg6NiRh5", "space_group": "Immm", "property": "orbital make-up of the electronic states", "method": {"name": "r²SCAN, with Löwdin's projections of the states", "program": "our DFT code", "known_error": "In our tests on 61 crystals, our DFT code and VASP agreed within 0.05 eV on a centre and 1 point on a share nine times in ten, but another choice of orbitals often changes a share by 10 to 60% of itself, and typically moves a centre by 0.1 eV, or by 0.3 for an early metal's d and 0.7 for a metal's p."}, "notes": ["Our DFT code projects the states on free atoms' orbitals, made orthogonal by Löwdin's method, and our own script averages over energy, so counts and shares are approximate.", "A shell's centre is the mean energy of the middle 80% of its filled states, over all its element's atoms, and its marks are the means around their 10% and 90% points. Its count includes its share of the bonds, so a formally empty shell has one too.", "Energies are from the Fermi level, and states are counted down to −12 eV. A shell may have gaps between its marks, so its centre is a mean and needn't be a level. Weight in a distant band can pull a mark far out, and the centre too.", "Densities of states are of both spins, and are converged to about 5%, except beside narrow peaks and in dips. Those at the Fermi level are averaged over about 0.1 eV, so beside a steep edge they take in its tail.", "The rest of the states lies in shells that aren't named, such as most elements' outer s, or in no orbital, as between the atoms. Most metals' empty p shells aren't projected on, so their neighbours' counts and shares take in part of that weight."], "values": {"filled_shells": {"Ni 3d": {"electrons_per_atom": 9.1, "centre_eV": -1.18, "lower_mark_eV": -2.3, "upper_mark_eV": -0.5}, "Rh 4d": {"electrons_per_atom": 8.9, "centre_eV": -1.8, "lower_mark_eV": -3.3, "upper_mark_eV": -0.6}}, "states_at_the_fermi_level_per_eV_per_atom": 0.44, "mean_states_per_eV_per_atom_in_ranges_from_the_fermi_level": {"−1.5 to 0 eV": 1.63, "−0.3 to 0 eV": 0.52, "0 to 0.3 eV": 0.42, "0 to 1.5 eV": 0.26}, "shares_at_the_fermi_level_percent": {"Rh 4d": 52, "Ni 3d": 12, "the rest": 36}, "states_at_the_fermi_level_per_eV_per_atom_of_its_element": {"Ni 3d": 0.63, "Rh 4d": 0.55}}, "structure": {"cell": {"a": 4.346, "b": 6.174, "c": 13.042}, "sites": [["Mg", "4g", 0, 0.2507, 0], ["Mg", "8l", 0, 0.2497, 0.3332], ["Ni", "2b", 0, 0.5, 0.5], ["Rh", "2c", 0.5, 0.5, 0], ["Rh", "4i", 0, 0, 0.1637], ["Rh", "4j", 0.5, 0, 0.3333]], "relaxed_in": "r²SCAN", "starting_structure": "a calculated one from the Alexandria database"}, "ground_state": {"method": "r²SCAN", "program": "our DFT code", "energy_above_hull_meV_per_atom": 6, "magnetic_order": "none"}, "notes_on_the_results": {"notes": ["Within 1.5 eV of the Fermi level the density of states, per eV and atom and averaged over about 0.1 eV, is highest (2.82) at −0.95 eV. It stays above half of that from −1.53 to −0.48 eV, which reaches beyond those 1.5 eV. Within 1.5 eV of the Fermi level it is lowest (0.15) at +0.85 eV."]}, "run_times": {"this_property": ["Our DFT code, r²SCAN single point with density of states (12 atoms, 9×9×9 k-mesh, 16×16×16 k-mesh for the density of states): 66 s on 16 vCPUs (AMD EPYC)."]}}